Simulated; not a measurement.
{"formula": "La4MnOSe6", "space_group": "P6_3mc", "property": "refractive index and optical absorption", "method": {"name": "r²SCAN by independent particles, moved to HSE06's gap, without excitons, local fields, phonons or spin–orbit coupling", "program": "dft", "known_error": "We have no test on magnets, and in our tests on 54 other crystals with direct gaps over 1.2 eV, it missed the refractive index measured below the gap by 3% on average."}, "notes": ["In a magnet one shift for all transitions is crude, and those within an ion's own shell, which colour many such crystals, are missing. r²SCAN misplaces the f levels of La, so the transitions from or to them are unreliable.", "The onsets share the error of HSE06's gap. In our tests on eight chalcogenides of divalent manganese, HSE06 missed the measured gap by 0.3 eV on average, and was about 1 eV too narrow in the one oxide.", "The remaining notes are on the crystal's structure and ground state.", "r²SCAN can choose the wrong magnetic order, or give one to a crystal that really has none."], "caution": "The crystal's structure or ground state is in some doubt; see the notes after the results.", "values": {"refractive_index_at_long_wavelengths": 2.65, "electronic_permittivity": 7.0, "refractive_index_at_589_nm": 2.84, "refractive_index_at_589_nm_by_polarisation": {"across c": 2.82, "along c": 2.87}, "birefringence_at_long_wavelengths": 0.032, "birefringence_at_589_nm": 0.046, "abbe_number": 10, "onset_of_direct_absorption_at_1_per_μm_eV": 2.94, "onset_above_band_gap_eV": 0.15, "onset_of_direct_absorption_at_10_per_μm_eV": 3.54, "direct_absorption_at_589_nm_per_μm": 0, "efficiency_of_an_ideal_solar_cell_0.5_μm_thick_by_direct_absorption_percent": 5.0}, "structure": {"cell": {"a": 9.814, "c": 7.114}, "sites": [["La", "2b", "1/3", "2/3", 0], ["La", "6c", 0.1999, 0.8001, 0.4524], ["Mn", "2a", 0, 0, 0.2789], ["O", "2b", "1/3", "2/3", 0.3362], ["Se", "6c", 0.1247, 0.8753, 0.0552], ["Se", "6c", 0.47, 0.53, 0.7373]], "relaxed_in": "r²SCAN", "starting_structure": "a measured one from the Crystallography Open Database"}, "ground_state": {"method": "r²SCAN", "program": "dft", "energy_above_hull_meV_per_atom": 5, "magnetic_order": "antiferromagnetic"}, "notes_on_the_results": {"notes": ["Every transition is moved up by 0.86 eV, which makes the least direct gap 2.94 eV, as in HSE06. The band gap in HSE06 is 2.78 eV, and without phonons nothing is absorbed between the two.", "The transition across r²SCAN's least direct gap, at A, is weak: its Kane energy 2|p|²/m is 0.25 eV, as a mean over polarisations (0.02 across c and 0.73 along c). Several states lie at each end, and the Kane energy is summed over those at one end. The first transition at that point whose mean Kane energy is 1 eV or more lies 1.53 eV higher.", "The polarisations' onsets lie close together: their spread, from where one reaches 1 per μm to where all do, is 0.04 eV.", "Up to 10 eV, the mean ε₂, smoothed, has a peak of 11 at 5.1 eV.", "Sunlight (AM1.5G) offers 3.3 mA/cm² above the band gap of 2.78 eV, of which a film 500 nm thick on a mirror, with no reflection at its front, absorbs 2.2 by direct transitions. With only the radiative loss of a perfect absorber with that gap, a film's efficiency would be 5.0%.", "The remaining notes are on the crystal's structure and ground state.", "Without a U, the gap in r²SCAN of a compound with moments on an open d shell can be several times too narrow."]}, "run_times": {"this_property": ["HSE06 single point with band energies (24 atoms, 3×3×3 k-mesh, bands at 5 k-points, spin-polarised): 2.8 min on 32 vCPUs (AMD EPYC).", "r²SCAN single point with independent-particle optics, 2 runs (24 atoms, 96 k-points, spin-polarised): 2.1 min (1 k-point for the optics, 148 empty bands) and 63 min (214 empty bands) on 16 vCPUs (AMD EPYC).", "Together these used 19 vCPU-hours."]}}